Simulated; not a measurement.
{"formula": "AlVO4", "space_group": "C2/m", "property": "point defect", "of": {"defect": "Al vacancy"}, "method": {"name": "r²SCAN supercell at one k-point, searched from several starting structures in PBEsol, corrected for its size, and set against HSE06's band edges", "program": "VASP 6.6.1, with our DFT code for the band edges and the permittivity, and pydefect 0.10.1 for the correction"}, "notes": ["Charges from +3 to −3 were calculated, in a supercell of 96 atoms whose images lie 9.6 Å apart. There, at one mean-value k-point, away from Γ, VASP relaxed 57 defect structures with PBEsol, and then, with r²SCAN, the best at each charge that the defect held. A relaxation stops, often at its first step in the second functional, once it is predicted to gain under 4 meV more in the first or 8 meV in the second, and that gain is counted. One that runs out of steps may have up to 50 meV left. The size correction (after Kumagai and Oba) uses a static permittivity of 11 to 32 by axis.", "At a charge of −1 or above, the vacancy's holes can bond the anions around it in many ways. So further starting structures brought those anions together, or moved one towards the empty site. The most promising new structures, if any, were also relaxed in r²SCAN, and count where it finds them clearly lower. A still lower one isn't ruled out.", "Each charge's spin was chosen at a k-point that splits degenerate levels, and in PBEsol unless another came close there, so a higher one may be the true one. Only the nearest neighbours are listed, so longer bonds may be left out. In such a compound of V, HSE06's gap may be too wide as well as too narrow, and the levels' depths err with it. The edges' error also passes into the formation energies of charged states, and of those with a shallow or localised carrier.", "The remaining notes are on the crystal's structure and ground state.", "In our tests on thirteen oxides of pentavalent V, the gap in r²SCAN was from 13% narrower than the measured one to 30% wider, and more often wider."], "caution": "Some of these results are doubtful; see the notes after them.", "structure": {"cell": {"a": 11.665, "b": 3.601, "c": 6.372, "beta": 107.87}, "sites": [["Al", "4i", 0.2053, 0, 0.3179], ["V", "4i", 0.1012, 0, 0.7386], ["O", "4i", 0.0515, 0, 0.3465], ["O", "4i", 0.1405, 0, 0.0088], ["O", "4i", 0.2616, 0, 0.6476], ["O", "4i", 0.3667, 0, 0.3027]], "relaxed_in": "r²SCAN", "starting_structure": "a calculated one from the Alexandria database"}, "values": {"host_band_gap_eV": 3.87, "stable_charges": [3, 2, 1, -3], "further_charges_may_be_stable": true, "transition_levels": [{"charges": "+3/+2", "above_valence_band_eV": 0.79, "below_conduction_band_eV": 3.08}, {"charges": "+2/+1", "above_valence_band_eV": 1.54, "below_conduction_band_eV": 2.33}, {"charges": "+1/-3", "above_valence_band_eV": 1.67, "below_conduction_band_eV": 2.21}], "formation_energy_with_fermi_level_at_valence_band_top_eV": {"+3": 1.75, "+2": 2.54, "+1": 4.08, "0": 5.92, "-1": 7.71, "-3": 10.74}, "formation_energy_with_fermi_level_in_mid_gap_eV": 4.93, "growth_for_these_energies": {"favours_the_defect": "most", "chemical_potentials_from_elements_at_0_K_eV": {"Al": -6.76}, "in_equilibrium_with": ["O₂ gas at 1000 K and 1 bar", "solid V₂O₅ from our own calculations"]}, "opposite_growth": {"chemical_potentials_from_elements_at_0_K_eV": {"Al": -5.54}, "in_equilibrium_with": ["solid Al₂O₃ from the Materials Project", "solid V₆O₁₃ from the Materials Project"], "adds_to_formation_energy_eV": 1.22}, "unpaired_electrons": {"+3": 0, "+2": 1, "+1": 2, "-3": 0}, "capture_of_a_carrier": {"charge_before": 1, "captures": "electron", "zero_phonon_line_eV": 2.03, "relaxation_energy_eV": 0.76, "mean_phonon_energy_meV": 67, "huang_rhys_factor": 11.3, "classical_barrier_to_nonradiative_capture_eV": 0.54, "emission_peak_if_radiative_eV": 1.28, "emission_width_at_300_K_eV": 0.57}}, "ground_state": {"method": "r²SCAN", "program": "our DFT code", "energy_above_hull_meV_per_atom": 11, "magnetic_order": "none"}, "notes_on_the_results": {"notes": ["Aligned by the mean electrostatic potential, HSE06's valence-band top lies 0.72 eV below r²SCAN's, and its conduction-band bottom 0.48 eV above r²SCAN's, whose gap is 2.68 eV with the supercell's settings. Unless it is said below, a deep level stays put while those edges move, so its depth changes by that edge's shift.", "The level (+1/−3) takes more than one electron at once (negative U), and there the charge 0 lies 0.17 eV higher, −1 lies 0.30 eV higher and −2 lies 0.10 eV higher with its hole self-trapped (and its self-interaction taken out).", "At a charge of −3, its 6 nearest O (at first 1.84 to 2.00 Å away) move by up to 0.3 Å outwards. At a charge of +1, with two unpaired electrons and 75% of the atoms' spin on two O, one O atom nearby moves 1.3 Å towards the site, and then has 1 O at 1.24 Å. At a charge of +2, with one unpaired electron and 73% of the atoms' spin on three O, one O atom nearby moves 1.7 Å, and then has 2 O at 1.35 to 1.37 Å. At a charge of +3, one O atom nearby moves 1.7 Å, and then has 2 O at 1.42 to 1.47 Å, and 5 atoms have between them formed 3 O–O bonds of 1.42 to 1.47 Å.", "At a charge of −1 it or the atoms near it can rearrange, but the best such structure that was found misses being stable by 0.30 eV where it comes nearest: its 6 nearest O (at first 1.84 to 2.00 Å away) move by up to 0.4 Å outwards and 0.4 Å inwards, and two O have formed a bond of 1.48 Å.", "At a charge of +1 the defect can capture an electron from the conduction-band bottom, which frees 2.03 eV. The atoms then move, by 2.8 amu^½ Å in mass-weighted distance, and give 0.76 eV to phonons, so the emission peaks at 1.28 eV. Of that relaxation, 0.21 eV is the correction for the cell's size, mostly for the ions' polarisation beyond it. The motion and its forces are only those within the cell. By the forces that set off that motion, the phonons' mean energy is 67 meV, and so the Huang–Rhys factor is 11. That makes the band 0.53 eV wide at half its height in the cold, and 0.57 eV at 300 K. The two states' parabolas cross 0.54 eV up, which is the classical barrier to capture without light. Any error in HSE06's gap passes into these energies. This capture is at the level (+1/0), 1.84 eV above the valence-band top and 2.03 eV below the conduction-band bottom. That isn't among the levels above, since the state at a charge of 0 misses being stable by 0.17 eV where it comes nearest. In that state, with one unpaired electron and 48% of the atoms' spin on one O, one O atom nearby moves 1.3 Å, and then has 1 O at 1.31 Å. Stiff modes rule the phonons' mean energy, so the Huang–Rhys factor is a lower bound. The electron is taken from its band's edge, though by this method it first traps itself in this crystal, by 0.48 eV, which would lower the zero-phonon line by as much. In our tests in GaN, this method's emission peaks were 0.15 to 0.9 eV too low.", "With the Fermi level at the valence-band top, V on Al's site and a distant vacancy of V together cost 2.1 eV less, so there this vacancy may turn into such a pair.", "With the Fermi level at the valence-band top, the formation energy is 9.18 eV at a charge of −2. By these runs that charge is never stable.", "O₂ is taken as no richer than at 1000 K and 1 bar, and all else is at 0 K. With the Fermi level less than 0.29 eV below the conduction-band bottom its energy is below zero, so it would form until it had pushed the Fermi level back.", "The remaining notes are on the crystal's structure and ground state.", "The crystal lies 11 meV per atom above another structure of this formula, one from the Materials Project in space group P-1."], "on_the_method": {"known_error": "This sort of defect wasn't checked systematically, but donors' levels deeper than 0.1 eV were 0.4 eV from measured ones on average, and anion vacancies' 0.6 eV; formation energies were 0.5 eV off for Schottky and Frenkel pairs, nearly all in halides, and a like calculation of neutral oxygen vacancies was 0.8 eV off."}}, "run_times": {"this_property": ["Our DFT code, r²SCAN single point (12 atoms, 80 k-points): 7 s on 4 vCPUs (Intel Xeon).", "Our DFT code, HSE06 single point with band energies (12 atoms, 80 k-points, bands at 8 k-points): 76 s on 16 vCPUs (Intel Xeon).", "Our DFT code, r²SCAN single point with band energies (12 atoms, 196 k-points, bands at 4 k-points): 13 s on 4 vCPUs (Intel Xeon).", "Our DFT code, r²SCAN DFPT Γ-point phonons, permittivity and Born charges with their ground state (12 atoms, 120 k-points, further k-points of its own for the field's response): 20 s on 16 vCPUs (AMD EPYC).", "pydefect, finite-size charge corrections, 70 runs: 2 to 5 s each on 4 vCPUs, summing to 3.7 min.", "Its runs, timed or not, include those on the perfect crystal, and any on an element, but not those behind its hull of competing phases."]}}